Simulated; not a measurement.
{"formula": "CaMn2O4", "space_group": "Pbcm", "property": "sound speeds, the Debye temperature, and rough estimates of the thermal conductivity", "method": {"name": "Christoffel's equation for sound, starting from the crystal as relaxed in rVV10", "program": "VASP 6.6.1", "run_in": "rVV10", "by_quantity": ["Debye temperature, longitudinal speed of sound, transverse speed of sound: rVV10, from the elastic constants"], "in_general": "The elastic constants, from strained cells in the ground state's own method, give the speeds and the Debye temperature. Cahill's model gives the conductivity of a glass, and Slack's formula a rough one for the crystal, with no scattering calculated and the anharmonicity guessed from Poisson's ratio. In our test on 51 measured crystals, with r²SCAN's elastic constants, Slack's was typically off by a factor of 2.6, either way. The ground state's own program gives the stresses. Our own scripts fit the elastic constants to them, and apply the published formulas."}, "values": {"longitudinal_sound_speed_of_a_polycrystal_in_km/s": 6.56, "shear_sound_speed_of_a_polycrystal_in_km/s": 3.81, "Debye_mean_of_the_sound_speeds_in_km/s": 4.19, "highest_sound_speed_in_any_direction_in_km/s": 7.98, "lowest_sound_speed_in_any_direction_in_km/s": 3.53, "acoustic_impedance_of_a_polycrystal_in_MRayl": 29.7, "Debye_temperature_from_the_elastic_constants_in_K": 558, "least_lattice_thermal_conductivity_at_300_K_by_Cahill's_model_in_W/(m_K)": 1.29, "lattice_thermal_conductivity_at_300_K_by_Slack's_formula_in_W/(m_K)": 6.3}, "structure": {"cell": {"a": 3.209, "b": 10.036, "c": 9.735}, "sites": [["Ca", "4d", 0.1728, 0.147, 0.25], ["Mn", "8e", 0.3084, 0.6142, 0.5682], ["O", "4c", 0.0793, 0.25, 0], ["O", "4d", 0.3159, 0.8161, 0.25], ["O", "8e", 0.3104, 0.5287, 0.1083]], "relaxed_in": "rVV10", "starting_structure": "a measured one from the Crystallography Open Database"}, "notes_on_the_results": {"notes": ["Sound, from the elastic constants by VASP's rVV10: in a polycrystal 6.56 km/s lengthwise and 3.81 in shear, from a bulk modulus of 107 GPa, a shear modulus of 65.9 GPa and a density of 4.53 g/cm³. Its acoustic impedance is 29.7 MRayl.", "The three waves' speeds in km/s are 5.89, 3.55 and 3.53 along a; 6.19, 4.27 and 3.55 along b; 7.98, 4.27 and 3.53 along c. Over all directions they range from 3.53 to 7.98.", "Debye temperature: 558 K, from a mean speed of 4.19 km/s, which is over the single crystal's directions and weights the slowest waves most.", "Cahill's model gives 1.29 W/(m K) at 300 K for the conductivity that its lattice would have as a glass, which is roughly the least that it could have.", "Slack's formula gives 6.3 W/(m K) at 300 K, for 28 atoms in the primitive cell and a Grüneisen parameter of 1.48, which is only guessed from Poisson's ratio, 0.25. No scattering of phonons was calculated."]}, "run_times": {"this_calculation": ["The learned potential PET-OMat, finite-difference Hessian to precondition DFT's relaxation, 7 runs (56 atoms): 18 to 22 s each on 4 vCPUs (AMD EPYC), summing to 2.5 min.", "VASP, rVV10 relaxation in a fixed cell for the elastic constants, 7 runs (56 atoms, 45 k-points, spin-polarised): from 51 min (3 steps) to 3.1 h (11 steps) on 32 vCPUs, summing to 13 h.", "Together these used 406 vCPU-hours."]}}